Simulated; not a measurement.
{"formula": "Sm2O3", "space_group": "P-3m1", "property": "relaxed structure and formation energy", "method": {"name": "r²SCAN", "program": "our DFT code", "known_error": "On compounds of trivalent lanthanides with 4f in the core in our tests, it missed measured volumes by 1.5% and five formation enthalpies by 0.1 eV per atom on average. Its competing phases and elements may have used any of our builds. Put on one zero, their energies agreed within 0.13 meV per atom in nine of ten, but about one magnetic run in fifty ended in another state."}, "notes": ["A learned potential took the relaxation's first steps, and DFT finished it. No distortion of lower symmetry was looked for, except any that an order of spins or orbitals brings, so the crystal may be unstable against one.", "The hull is built from a list of measured and predicted phases of these elements, in the same method. Most of those were relaxed by a learned potential and then loosely by DFT, which in a few left the potential's cell as it was.", "A label such as O1 counts that element's sites, in the structure's order.", "A real form can lie above another if it is made at high pressure or temperature. DFT can also misrank two forms, as r²SCAN puts rutile above anatase, and hcp Co above bcc.", "Sm is calculated as trivalent, with its 4f electrons held in the core, so their moment and levels are left out. Its PAW file is pslibrary's, regenerated with an added f projector that was set by agreement with VASP.", "The gap in r²SCAN is usually too narrow, unless a real 4f level lies inside it."], "values": {"formation_energy_eV_per_atom": -3.706, "energy_above_hull_meV_per_atom": 18, "band_gap_eV": 4.39, "gap_is_direct": false, "least_direct_gap_eV": 4.85, "density_g_per_cm3": 7.89, "volume_Å3_per_atom": 14.68, "magnetic_order_without_4f_moments": "none", "dimensions_of_bonding": 3, "is_polar": false, "nearest_neighbours_Å": {"Sm–O": 2.27}, "neighbours": {"Sm": "7 O (3 at 2.27, 1 at 2.36 and 3 at 2.63 Å)", "O1": "6 Sm at 2.63 Å", "O2": "4 Sm (3 at 2.27 and 1 at 2.36 Å)"}, "shortest_distances_of_other_pairs_Å": {"Sm–Sm": 3.67}, "lowest_mixture_of_other_formulas": [{"formula": "Sm7O12", "space_group": "R-3", "share_of_atoms": 0.76, "formation_energy_eV_per_atom": -3.315, "structure_is_by_analogy": true}, {"formula": "SmO", "space_group": "Fm-3m", "share_of_atoms": 0.24, "formation_energy_eV_per_atom": -2.995, "structure_is_from": "the Materials Project"}], "energy_above_that_mixture_meV_per_atom": -468}, "measured": ["Measured on Sm2O3 (cubic bixbyite, Ia-3): band gap 4.81 eV (powder, diffuse reflectance).", "Measured on Sm2O3 (cubic, Ia-3): band gap 5.0 eV.", "Measured on Sm2O3 (phase not stated): density 7.11 g/cm³.", "Measured on Sm2O3 (phase not stated): density 7.43 g/cm³ (288 K, pycnometry).", "Measured on Sm2O3 (phase not stated): formation enthalpy -1827 kJ/mol.", "Measured on Sm2O3 (B-type (monoclinic), C2/m): formation enthalpy -1815 kJ/mol (298.15 K, combustion calorimetry).", "Measured on Sm2O3 (phase not stated): formation enthalpy -433.9 kcal/mol (298 K, combustion calorimetry).", "Measured on Sm2O3 (C2/m): volume 14.97 Å³/atom (diffraction)."], "structure": {"cell": {"a": 3.777, "c": 5.941}, "sites": [["Sm", "2d", "1/3", "2/3", 0.2483], ["O", "1a", 0, 0, 0], ["O", "2d", "1/3", "2/3", 0.6456]], "relaxed_in": "r²SCAN", "before_relaxation": {"source": "a calculated one from the Materials Project", "space_group": "P-3m1", "cell": {"a": 3.779, "c": 5.942}, "sites": [["Sm", "2d", "1/3", "2/3", 0.2484], ["O", "1a", 0, 0, 0], ["O", "2d", "1/3", "2/3", 0.6454]]}}, "notes_on_the_results": {"notes": ["Through its 7 O, Sm shares edges with 12 Sm, and corners with 3 Sm.", "The formation energy is relative to rhombohedral Sm (with weak antiferromagnetic 5d moments in r²SCAN; another order or stacking of that metal may lie slightly lower) and O₂ molecules.", "The crystal lies 18 meV per atom above another structure of this formula, a measured one (COD 1537836) in space group Ia-3. That structure has a formation energy of −3.724 eV per atom and 16.3 Å³ per atom, and is listed with 40 atoms in its primitive cell. On its own mesh of k-points, that structure's gap is 4.3 eV in r²SCAN.", "The relaxed crystal is itself among the listed phases, one from the Materials Project, and the Materials Project or the COD lists a sample in its space group.", "Formation energies here have false steps from one lanthanide to the next. In our tests against measurement, and relative to La₂O₃, the sesquioxides in plain r²SCAN are bound too weakly by 0.4 eV for each Pr, 0.25 for Nd and 0.1 for Sm, and too strongly for Tb to Tm. The steps are smaller in alloys. The energy above the hull mostly cancels these steps. These calculations overstate the lanthanides' contraction. In our r²SCAN tests against measured cells, insulators' volumes were typically 2% too large with Pr or Nd and 1 to 2% too small with Dy to Tm, against 0.5% too large with Y, La or Lu. Sm's empty 4f level may really lie below the conduction band, and narrow the gap.", "No moments survive from a start with parallel spins.", "The band gap is indirect, from Γ to K. The least direct gap lies at K."]}, "run_times": {"relaxation_and_ground_state": ["The learned potential PET-OMat, first guess at the structure, which DFT may not use (5 atoms): 7 s on 4 vCPUs (AMD EPYC).", "Our DFT code, r²SCAN single point, 2 runs (5 atoms): 7 s (144 k-points, spin-polarised) and 8 s (700 k-points) on 4 vCPUs (AMD EPYC).", "Our DFT code, r²SCAN relaxation (5 atoms, 144 k-points, 6 steps): 10 s on 4 vCPUs (AMD EPYC).", "Our DFT code, r²SCAN single point with band energies, 3 runs (5 atoms, 144 k-points): from 6 s (bands at 126 k-points) to 6 s (bands at 21 k-points) on 4 vCPUs (AMD EPYC), summing to 18 s.", "Together these used 3.3 vCPU-minutes."]}}